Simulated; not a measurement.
{"formula": "NaTl3Sb2Te6", "space_group": "C2/m", "property": "Bader charges", "method": {"name": "r²SCAN+rVV10, with Bader's analysis of the density", "program": "our DFT code", "known_error": "In our tests on over 100 crystals, our DFT code's and VASP's mean charges of an element differed by 0.01 e in the median, and by about 0.3 e at most, in perchlorates, where our DFT code's match a calculation with all the electrons."}, "notes": ["A Bader charge is not an oxidation state: in a salt it's usually smaller, and in an alloy it also counts how the atoms share the space.", "Our own script averages the atoms' charges, and gives any maximum of the density on a bond between two like atoms of a non-metal or metalloid to those atoms.", "Electrons between the atoms, as in an electride, count as an atom's unless the density has a maximum there.", "The values leave out spin–orbit coupling."], "structure": {"cell": {"a": 7.703, "b": 13.396, "c": 7.854, "beta": 109.59}, "sites": [["Na", "2a", 0, 0, 0], ["Tl", "2d", 0, 0.5, 0.5], ["Tl", "4h", 0, 0.1596, 0.5], ["Sb", "4g", 0, 0.3309, 0], ["Te", "4i", 0.2666, 0, 0.7742], ["Te", "8j", 0.2465, 0.3281, 0.763]], "relaxed_in": "r²SCAN+rVV10", "starting_structure": "a calculated one from the Alexandria database"}, "values": {"mean_charges_e": {"Na": 0.83, "Tl": 0.44, "Sb": 0.63, "Te": -0.57}, "mean_basin_volumes_Å3": {"Na": 9.8, "Tl": 28.4, "Sb": 25.6, "Te": 39.3}}, "ground_state": {"method": "r²SCAN+rVV10", "program": "our DFT code", "energy_above_hull_meV_per_atom": 38, "magnetic_order": "none"}, "run_times": {"this_property": ["Our DFT code, r²SCAN+rVV10 single point with Bader charges (12 atoms, 294 k-points): 41 s on 16 vCPUs (Intel Xeon)."]}}